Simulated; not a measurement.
{"formula": "MgFe3(P2O7)2", "space_group": "P2_1/c", "property": "electric field gradients and quadrupole couplings", "method": {"name": "r²SCAN+U (U = 2.5 eV on Fe)", "program": "dft", "known_error": "In our tests on 74 crystals, none a known magnet or with a U, 83 quadrupole couplings lay typically 10% from the measured ones, but small ones can be far off, and in four salts with nearly degenerate d orbitals Fe's Mössbauer splittings were mostly 1.6 to 3 times too large."}, "notes": ["The gradients are for atoms at rest. Vzz is the tensor's principal value of largest size. A coupling is the size of eQVzz/h, for the isotope's tabulated quadrupole moment Q (Stone, IAEA, INDC(NDS)-0833, 2021). A site's number counts its element's sites in the structure's order.", "The gradients are those of the magnetic state, whose order, uneven filling of the orbitals or slight distortion can give a site a gradient or an asymmetry that the structure's symmetry forbids. Where it makes a site's atoms differ, the largest is given. An NQR line leaves out the hyperfine field of that order, which would split it.", "The remaining notes are on the crystal's structure and ground state.", "In our tests on oxides, the gap in r²SCAN with a U missed measured ones by 0.5 eV on average, and was about as often too wide as too narrow.", "r²SCAN+U can choose the wrong magnetic order, or give one to a crystal that really has none."], "caution": "Some of these results are doubtful; see the notes after them.", "values": {"sites": {"Mg": {"Vzz_1e21_V_per_m2": 1.29, "asymmetry": 0.87, "Vzz_axis": "at 80° to its shortest bond (to O)", "isotope": "25Mg", "quadrupole_coupling_size_MHz": 6.19, "highest_NQR_line_MHz": 1.67}, "Fe1": {"Vzz_1e21_V_per_m2": 12.1, "asymmetry": 0.47}, "Fe2": {"Vzz_1e21_V_per_m2": 16.2, "asymmetry": 0.39}, "P1": {"Vzz_1e21_V_per_m2": 6.57, "asymmetry": 0.45}, "P2": {"Vzz_1e21_V_per_m2": 5.9, "asymmetry": 0.28}, "O1": {"Vzz_1e21_V_per_m2": 8.6, "asymmetry": 0.67, "isotope": "17O", "quadrupole_coupling_size_MHz": 5.32, "highest_NQR_line_MHz": 1.49}, "O2": {"Vzz_1e21_V_per_m2": 8.45, "asymmetry": 0.32, "isotope": "17O", "quadrupole_coupling_size_MHz": 5.23, "highest_NQR_line_MHz": 1.54}, "O3": {"Vzz_1e21_V_per_m2": 13.5, "asymmetry": 0.33, "isotope": "17O", "quadrupole_coupling_size_MHz": 8.38, "highest_NQR_line_MHz": 2.46}, "O4": {"Vzz_1e21_V_per_m2": 8.08, "asymmetry": 0.15, "isotope": "17O", "quadrupole_coupling_size_MHz": 5.0, "highest_NQR_line_MHz": 1.49}, "O5": {"Vzz_1e21_V_per_m2": 8.74, "asymmetry": 0.73, "isotope": "17O", "quadrupole_coupling_size_MHz": 5.41, "highest_NQR_line_MHz": 1.5}, "O6": {"Vzz_1e21_V_per_m2": 10.3, "asymmetry": 0.67, "isotope": "17O", "quadrupole_coupling_size_MHz": 6.39, "highest_NQR_line_MHz": 1.79}, "O7": {"Vzz_1e21_V_per_m2": 8.57, "asymmetry": 0.77, "isotope": "17O", "quadrupole_coupling_size_MHz": 5.3, "highest_NQR_line_MHz": 1.46}}}, "structure": {"cell": {"a": 7.231, "b": 7.416, "c": 9.657, "beta": 112.4}, "sites": [["Mg", "2a", 0, 0, 0], ["Fe", "2b", 0.5, 0, 0], ["Fe", "4e", 0.3147, 0.1323, 0.4826], ["P", "4e", 0.0775, 0.0888, 0.7009], ["P", "4e", 0.3592, 0.7018, 0.1867], ["O", "4e", 0.1269, 0.237, 0.6124], ["O", "4e", 0.1397, 0.5502, 0.8376], ["O", "4e", 0.1551, 0.599, 0.16], ["O", "4e", 0.1861, 0.1101, 0.8728], ["O", "4e", 0.295, 0.6201, 0.6053], ["O", "4e", 0.4659, 0.709, 0.358], ["O", "4e", 0.4743, 0.5861, 0.1179]], "relaxed_in": "r²SCAN+U (U = 2.5 eV on Fe)", "starting_structure": "a calculated one from the Materials Project"}, "ground_state": {"method": "r²SCAN+U", "program": "dft", "energy_above_hull_meV_per_atom": 48, "magnetic_order": "ferrimagnetic", "kind_of_order_is_decided_in_this_method": false}, "notes_on_the_results": {"notes": ["Where the asymmetry is near 1, Vzz's sign and axis say little.", "The remaining notes are on the crystal's structure and ground state.", "The magnetic order is undecided, since the lowest states are too close to rank with confidence.", "The electrons with a U may settle in several states, and this is the lowest that a search found in this cell."]}, "run_times": {"this_property": ["r²SCAN+U single point with electric field gradients (44 atoms, 100 k-points, spin-polarised): 2.0 min on 16 vCPUs (AMD EPYC)."]}}